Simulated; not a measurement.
{"formula": "NaInTe2", "space_group": "I4/mcm", "property": "relaxed structure and ground state", "method": {"name": "rev-vdW-DF2", "program": "VASP 6.6.1", "in_general": "The crystal is relaxed with density functional theory in VASP, a plane-wave PAW code, using rev-vdW-DF2, a nonlocal van der Waals functional, with spin. DFT starts from a learned potential's guess (PET-MAD or PET-OMat) where that lies near the starting structure, and from the starting structure too where the guess goes far. A few collinear magnetic orders are tried wherever a moment survives, and the relaxation keeps the starting symmetry unless such an order lowers it. All this is at 0 K, for perfectly ordered crystals, without zero-point energy, spin–orbit coupling or a Hubbard U. VASP gives the energies, forces and stresses, and our own optimiser moves the atoms and the cell, with the stress corrected for the finite cutoff.", "caveats": ["Spin–orbit coupling, which is left out, may narrow or close this gap. In our tests on 257 tellurides, pooled over methods from PBE and r²SCAN to hybrids and G₀W₀, it took 0.2 eV off the gap in the median, and up to 0.6."]}, "structure": {"cell": {"a": 8.289, "c": 7.208}, "sites": [["Na", "4a", 0, 0, 0.25], ["In", "4b", 0, 0.5, 0.25], ["Te", "8h", 0.1882, 0.6882, 0]], "relaxed_in": "rev-vdW-DF2", "starting_structure": "a measured one from the Crystallography Open Database", "before_relaxation": {"space_group": "I4/mcm", "cell": {"a": 8.33, "c": 7.27}, "sites": [["Na", "4a", 0, 0, 0.25], ["In", "4b", 0, 0.5, 0.25], ["Te", "8h", 0.18, 0.68, 0]]}}, "values": {"volume_Å3_per_atom": 30.95, "density_g_per_cm3": 5.27, "formation_energy_eV_per_atom": -0.565, "band_gap_eV": 0.48, "least_direct_gap_eV": 0.63, "magnetic_order": "none"}, "measured": ["Measured at an unlisted temperature: a = 8.330 Å and c = 7.270 Å (Zeitschrift für Naturforschung B 27, 1308, 1972; COD 7222839). The relaxed volume is 1.8% smaller. In the measured cell, the relaxed fractional coordinates put every atom within 0.10 Å of its measured place."], "notes_on_the_results": {"notes": ["Relaxed NaInTe₂: space group I4/mcm, 8 atoms in the primitive cell, 30.95 Å³ per atom, 5.27 g/cm³", "Neighbours: Na has 8 Te at 3.52 Å. In has 4 Te at 2.85 Å [InTe₄ tetrahedron, angles 102 to 114°]. Te has 2 In at 2.85 Å (78° apart) and 4 Na at 3.52 Å. The shortest Na–Na distance is 3.60 Å and In–In 3.60 Å.", "Formation energy: −0.565 eV per atom, from bcc Na (space group Im-3m), tetragonal In (space group I4/mmm) and trigonal Te (space group P3_121).", "Magnetism: no moments survive from a start with parallel spins.", "Band gap (rev-vdW-DF2): 0.48 eV, indirect, from a point near k = (0.2, 0.2, 0) to the zone-boundary point k = (1, 0, 0). The least direct gap is 0.63 eV, at the zone-boundary point k = (1, 0, 0). Spin–orbit coupling, which is left out, may narrow or close this gap. In our tests on 257 tellurides, pooled over methods from PBE and r²SCAN to hybrids and G₀W₀, it took 0.2 eV off the gap in the median, and up to 0.6. Here k is in the reciprocal axes of the conventional cell."]}, "run_times": {"this_calculation": ["VASP, rev-vdW-DF2 single point (8 atoms, 3×3×3 k-mesh, spin-polarised, light settings): 42 s on 16 vCPUs (AMD EPYC).", "The learned potential PET-OMat, finite-difference Hessian to precondition DFT's relaxation, 2 runs (8 atoms): 7 to 10 s each on 4 vCPUs.", "VASP, rev-vdW-DF2 relaxation, 2 runs (8 atoms, 4 steps): 2.1 min (3×3×3 k-mesh) and 2.5 min (5×5×5 k-mesh) on 16 vCPUs (AMD EPYC).", "VASP, rev-vdW-DF2 single point with band energies (8 atoms, 5×5×5 k-mesh, bands at 93 k-points): 1.9 min on 16 vCPUs (AMD EPYC).", "Together these used 1.9 vCPU-hours."]}}